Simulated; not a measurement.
{"formula": "CsHgTe", "space_group": "Immm", "property": "refractive index and optical absorption", "method": {"name": "r²SCAN+rVV10 by independent particles, moved to HSE06's gap, without excitons, local fields, phonons or spin–orbit coupling", "program": "dft", "known_error": "In our tests on 54 crystals with direct gaps over 1.2 eV, it missed the refractive index measured below the gap by 3% on average, while Abbe numbers were about a quarter too high, and absorption near the edge was often only half the measured."}, "notes": ["If p, d or f levels of Hg and Te form a band edge, spin–orbit coupling mixes them, which can shrink the spread between polarisations.", "The onsets share the error of HSE06's gap. In our tests on 150 semiconductors to which it gave 1 to 4 eV, HSE06 missed the measured gap by 0.3 eV on average, and was up to about 1 eV too narrow in ionic ones.", "Coordinates of k are in the reciprocal axes of the conventional cell.", "The remaining notes are on the crystal's structure and ground state.", "Without spin–orbit coupling, a narrow gap in r²SCAN+rVV10 of a compound of Sb, Te, Hg or Tl can be too wide as well as too narrow."], "caution": "Some of these results are doubtful; see the notes after them.", "values": {"refractive_index_at_long_wavelengths": 2.83, "electronic_permittivity": 8.0, "refractive_index_at_589_nm": 3.41, "refractive_index_at_589_nm_by_polarisation": {"along a": 4.71, "along b": 2.28, "along c": 2.86}, "birefringence_at_long_wavelengths": 1.148, "birefringence_at_589_nm": 2.43, "abbe_number": null, "onset_of_direct_absorption_at_1_per_μm_eV": 1.05, "onset_above_band_gap_eV": 0.01, "onset_of_direct_absorption_at_10_per_μm_eV": 2.1, "direct_absorption_at_589_nm_per_μm": 10, "efficiency_of_an_ideal_solar_cell_0.5_μm_thick_by_direct_absorption_percent": 31.4}, "structure": {"cell": {"a": 4.674, "b": 9.741, "c": 10.523}, "sites": [["Cs", "4g", 0, 0.2195, 0], ["Hg", "4i", 0, 0, 0.3702], ["Te", "4j", 0.5, 0, 0.2147]], "relaxed_in": "r²SCAN+rVV10", "starting_structure": "a calculated one from the Open Quantum Materials Database"}, "ground_state": {"method": "r²SCAN+rVV10", "program": "dft", "energy_above_hull_meV_per_atom": 20, "magnetic_order": "none"}, "notes_on_the_results": {"notes": ["Every transition is moved up by 0.31 eV, which makes the least direct gap 1.05 eV, as in HSE06. That is also its band gap, to within 0.02 eV.", "The transition across r²SCAN+rVV10's least direct gap, at a point near k = (0, 0.03, 0.53), is allowed: its Kane energy 2|p|²/m is 1.71 eV, as a mean over polarisations (0.00 along a, 0.00 along b and 5.1 along c).", "Some polarisation reaches 1 per μm at 1.05 eV, and at 2.35 eV all of them do, a spread of 1.31 eV. By axis, it is first reached at 1.46 eV along a, 2.35 eV along b and 1.05 eV along c.", "Up to 8 eV, the mean ε₂, smoothed by 0.1 eV, has 5 peaks, of which the lowest in energy and the most prominent are 3.7 at 1.2 eV, 8.1 at 3.4 eV, 7.9 at 4.3 eV and 5.7 at 7.1 eV.", "Light of 589 nm lies above the direct gap, so the index there is the real part of a complex one, which we haven't tested and which can change fast with the wavelength. The mean index doesn't rise from 656 nm to 486, where it is 2.95 and 2.83, so it has no Abbe number.", "Sunlight (AM1.5G) offers 46.2 mA/cm² above the band gap of 1.04 eV, of which a film 500 nm thick on a mirror, with no reflection at its front, absorbs 45.6. With only the radiative loss of a perfect absorber with that gap, a film's efficiency would be 31.4%.", "Spin–orbit coupling, which is left out, narrows the least direct gap by 0.05 eV, and may move the onsets by as much."]}, "run_times": {"this_property": ["HSE06 single point with band energies (6 atoms, 81 k-points, bands at 5 k-points): 17 s on 16 vCPUs (AMD EPYC).", "r²SCAN+rVV10 single point with independent-particle optics (6 atoms, 144 k-points, 86 bands, k·p interpolation between the k-points): 65 s on 4 vCPUs (Intel Xeon).", "r²SCAN+rVV10 single point with independent-particle optics (6 atoms, 144 k-points, 1 k-point for the optics, 12 empty bands): 31 s on 4 vCPUs (Intel Xeon).", "Together these used 11 vCPU-minutes."]}}